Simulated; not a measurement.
{"formula": "Sr6CaHf(BO3)6", "space_group": "R-3", "property": "point defect", "of": {"defect": "N on O's site", "site": ["O", "18f", 0.0437, 0.1587, 0.3825]}, "method": {"name": "r²SCAN supercell at one k-point, searched from several starting structures in PBEsol, relaxed in VASP, given its energies by single points in our DFT code, corrected for its size, and set against HSE06's band edges", "program": "VASP 6.6.1 for the supercells' structures, with our DFT code for their energies, our DFT code for the band edges and the permittivity, and pydefect 0.10.1 for the correction", "known_error": "Twenty-four acceptors' levels were 0.26 eV from measured ones on average, and mostly too deep; formation energies were 0.5 eV off for Schottky and Frenkel pairs, nearly all in halides, and a like calculation of neutral oxygen vacancies was 0.8 eV off. All those tests but the oxygen vacancies' had VASP's energies for the supercells, and not our DFT code's. The cells weren't relaxed again in our DFT code, which would usually change the energies only slightly. A capture's relaxation and emission peak are more sensitive to that."}, "notes": ["The remaining notes are on the crystal's structure and ground state.", "The gap in r²SCAN is typically 20 to 30% too narrow, by our tests."], "caution": "Some of these results are doubtful; see the notes after them.", "structure": {"cell": {"a": 12.291, "c": 9.325}, "sites": [["Sr", "18f", 0.0362, 0.4666, 0.3128], ["Ca", "3a", 0, 0, 0], ["Hf", "3b", 0, 0, 0.5], ["B", "18f", 0.0597, 0.1961, 0.2376], ["O", "18f", 0.0068, 0.2641, 0.1906], ["O", "18f", 0.0345, 0.8669, 0.1538], ["O", "18f", 0.0437, 0.1587, 0.3825]], "relaxed_in": "r²SCAN", "starting_structure": "a calculated one from the Materials Cloud three-dimensional crystals database, as copied in the data set Massive Atomic Diversity"}, "values": {"host_band_gap_eV": 6.46, "stable_charges": [1, 0, -1], "transition_levels": [{"charges": "+1/0", "above_valence_band_eV": null, "below_conduction_band_eV": null}, {"charges": "0/-1", "above_valence_band_eV": 2.32, "below_conduction_band_eV": 4.14}], "formation_energy_with_fermi_level_at_valence_band_top_eV": {"+1": null, "0": 2.61, "-1": 4.93}, "formation_energy_with_fermi_level_in_mid_gap_eV": 1.7, "growth_for_these_energies": {"favours_the_defect": "most", "chemical_potentials_from_elements_at_0_K_eV": {"N": -1.03, "O": -3.48}, "in_equilibrium_with": ["N₂ gas at 1000 K and 1 bar", "solid Sr₃(BO₃)₂ from the Materials Project", "solid SrHfO₃ from the Materials Project", "solid BN from the Materials Project", "solid Ca₃(BO₃)₂ from the Materials Project"]}, "unpaired_electrons": {"+1": null, "0": 1, "-1": 0}, "capture_of_a_carrier": {"charge_before": 0, "captures": "electron", "zero_phonon_line_eV": 4.14, "relaxation_energy_eV": null, "mean_phonon_energy_meV": null, "huang_rhys_factor": null, "classical_barrier_to_nonradiative_capture_eV": null, "emission_peak_if_radiative_eV": null, "emission_width_at_300_K_eV": null}}, "ground_state": {"method": "r²SCAN", "program": "our DFT code", "energy_above_hull_meV_per_atom": 0, "magnetic_order": "none"}, "notes_on_the_results": {"notes": ["Charges from +3 to −1 were calculated, in a supercell of 128 atoms whose images lie 12.3 Å apart. There, at one mean-value k-point, away from Γ, VASP relaxed 16 defect structures with PBEsol, and then, with r²SCAN, the best at each charge that the defect held. A relaxation stops, often at its first step in the second functional, once it is predicted to gain under 4 meV more in the first or 8 meV in the second, and that gain is counted. One that runs out of steps may have up to 50 meV left. The size correction (after Kumagai and Oba) uses a static permittivity of 11.5 to 11.7 by axis. Of three sites it is on the one that is lowest at a charge of −1, by 0.73 and 0.83 eV in PBEsol. Its other charges were started only there, and on another site its levels may differ.", "Aligned by the mean electrostatic potential, HSE06's valence-band top lies 0.84 eV below r²SCAN's, and its conduction-band bottom 0.32 eV above r²SCAN's, whose gap is 5.30 eV with the supercell's settings. These values leave out spin–orbit coupling, which narrows the ground state's gap by 0.03 eV. Unless it is said below, a deep level stays put while those edges move, so its depth changes by that edge's shift.", "The formation energies and levels are from single points in our DFT code with r²SCAN, at the same k-point, on the structures that VASP relaxed: the perfect cell's and the defect's at charges of +1, 0 and −1. The elements' energies are our DFT code's too, as the chemical potentials are. The structures, the spins, the orbitals that decide which states count and the relaxation that follows a capture are VASP's. So are r²SCAN's own gap and band edges above, and the energy by which the perfect crystal traps a carrier, which therefore compares only roughly with the energies here.", "At a charge of −1, it has 1 B at 1.43 Å and 1 Hf at 1.98 Å, where O had 1 B at 1.41 Å and 1 Hf at 2.06 Å. At a charge of 0, with one unpaired electron and 69% of the atoms' spin on one N, it has 1 B at 1.43 Å and 1 Hf at 2.14 Å, where O had 1 B at 1.41 Å and 1 Hf at 2.06 Å. At a charge of +1, it has 1 B at 1.40 Å and 1 O at 1.70 Å, where O had 1 B at 1.41 Å and 1 Hf at 2.06 Å (of which 1 Hf is now 2.32 Å away), and lies 0.3 Å off the site.", "At a charge of 0 the defect can capture an electron from the conduction-band bottom, which frees 4.14 eV. The energy that the atoms then give to phonons is too sensitive to the small forces that were left on the initial structure, so it isn't given, and nor is what follows from it. Any error in HSE06's gap passes into these energies. The electron is taken from its band's edge, though by this method it first traps itself in this crystal, by 1.00 eV, which would lower the zero-phonon line by as much.", "N₂ and O₂ are taken as no richer than at 1000 K and 1 bar, and all else is at 0 K. With the Fermi level less than 1.54 eV below the conduction-band bottom its energy is below zero, so it would form until it had pushed the Fermi level back.", "The level (+1/0) lies inside r²SCAN's own valence band, and would leave the gap if it moved with that edge to HSE06's. By this method, the last hole at a charge of +1 is bound hardly more deeply, if at all, than one that traps itself in the perfect crystal, which gains 1.06 eV with its self-interaction avoided. So it may belong or pass to the host, and that charge may not be stable. Only the nearest neighbours are listed, so longer bonds may be left out. HSE06 often makes so wide a gap too narrow, by a few tenths of an eV or, in the widest, by over 2 eV, so levels may lie further from one edge or both than is given, and one just inside the true gap may be missed. The edges' error also passes into the formation energies of charged states, and of those with a shallow or localised carrier.", "With two or more holes, this defect may have a lower structure than the search found, since the atoms around it can then bond or move in more ways than were tried. So the values that this is likeliest to change aren't given, and the others are for the structures that were found."]}, "run_times": {"this_property": ["Our DFT code, HSE06 single point with band energies (32 atoms, 3×3×3 k-mesh, bands at 1 k-point): 1.8 min on 16 vCPUs (AMD EPYC).", "Our DFT code, r²SCAN single point with band energies (32 atoms, 54 k-points, bands at 4 k-points): 8 s on 16 vCPUs (AMD EPYC).", "Our DFT code, r²SCAN DFPT Γ-point phonons, permittivity and Born charges with their ground state (32 atoms, 3×3×3 k-mesh, further k-points of its own for the field's response): 65 s on 16 vCPUs (AMD EPYC).", "pydefect, finite-size charge corrections, 17 runs: 2 to 3 s each on 4 vCPUs, summing to 39 s.", "Our DFT code, r²SCAN single point, 4 runs (128 atoms, 1 k-point): from 82 s to 2.5 min (charged cell) on 4 vCPUs (Intel Xeon), summing to 7.5 min.", "Its runs, timed or not, include those on the perfect crystal, and any on an element, but not those behind its hull of competing phases."]}}